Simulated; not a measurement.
{"formula": "C4H8Br4O2Sn", "space_group": "Pbcn", "property": "Bader charges", "method": {"name": "r²SCAN+rVV10, with Bader's analysis of the density", "program": "our DFT code", "known_error": "In our tests on over 100 crystals, our DFT code's and VASP's mean charges of an element differed by 0.01 e in the median, and by about 0.3 e at most, in perchlorates, where our DFT code's match a calculation with all the electrons."}, "notes": ["A Bader charge is not an oxidation state: in a salt it's usually smaller, and in an alloy it also counts how the atoms share the space.", "Our own script averages the atoms' charges, and gives any maximum of the density on a bond between two like atoms of a non-metal or metalloid to those atoms.", "The values leave out spin–orbit coupling.", "The remaining notes are on the crystal's structure and ground state.", "The gap in r²SCAN+rVV10 is typically 20 to 30% too narrow, by our tests."], "structure": {"cell": {"a": 8.709, "b": 11.193, "c": 11.068}, "sites": [["Sn", "4c", 0, 0.2138, 0.25], ["H", "8d", 0.0212, 0.1223, 0.6244], ["H", "8d", 0.1487, 0.0477, 0.8237], ["H", "8d", 0.1921, 0.1528, 0.0203], ["H", "8d", 0.22, 0.0044, 0.5332], ["C", "8d", 0.0612, 0.0506, 0.8939], ["C", "8d", 0.1362, 0.0661, 0.0153], ["O", "8d", 0.0201, 0.0622, 0.1093], ["Br", "8d", 0.0155, 0.3608, 0.0768], ["Br", "8d", 0.213, 0.3234, 0.7714]], "relaxed_in": "r²SCAN+rVV10", "starting_structure": "a measured one from the Crystallography Open Database"}, "values": {"mean_charges_e": {"Sn": 1.96, "H": 0.08, "C": 0.42, "O": -1.15, "Br": -0.5}, "mean_basin_volumes_Å3": {"Sn": 13.7, "H": 6.1, "C": 7.3, "O": 11.2, "Br": 38.6}}, "ground_state": {"method": "r²SCAN+rVV10", "program": "our DFT code", "energy_above_hull_meV_per_atom": 145, "magnetic_order": "none"}, "run_times": {"this_property": ["Our DFT code, r²SCAN+rVV10 single point with Bader charges (76 atoms, 54 k-points): 58 s on 16 vCPUs (AMD EPYC)."]}}